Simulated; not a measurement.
{"property": "energy of a planar fault", "host": "Ru", "host_structure": "fcc", "fault": "extrinsic stacking fault on (1 1 1)", "series": ["The extrinsic stacking fault on (1 1 1) in fcc crystals", "Planar faults in fcc Ru"], "definition": "The energy is the excess over the perfect crystal, for each unit of the fault's area. A negative energy means that the faulted crystal lies below the perfect one.", "method": "r²SCAN, with plane waves and PAW, in a periodic cell of 13 atoms with no vacuum, and one fault in its 28 Å. The stacking defines the structure, so none was searched for. The atoms and the cell relaxed along the normal, keeping the threefold symmetry. The plane waves faded out smoothly about a cutoff of 450 eV, with Gaussian smearing of 0.2 eV, and energies are taken to zero width. It was relaxed on 23×23×2 k-points, and its energy is on 41×41×4. The DFT code's search for lower electronic states ran on each final structure, and included magnetic ones. PBEsol, RPBE and LDA repeated it as single points on r²SCAN's structures, at 360, 360 and 360 eV. The structures were scaled by 0.996 for PBEsol, 1.012 for RPBE and 0.990 for LDA, which brings the pure host to that functional's own volume. There is no spin–orbit coupling, and no vibration or temperature. Neighbours are listed out to 3.27 Å, or to 1.22 times the nearest one's distance if that is more.", "known_errors": "Against measured intrinsic faults in eight fcc metals, three of them from compilations, the median error was 7% (11 mJ/m²) in r²SCAN, 9% in PBEsol and 21% in RPBE. Other stackings weren't checked, nor any hcp metal but Co. Cells half as long again moved 14 faults' energies by 1.2 mJ/m² (0.5%) on average, and at most by 9 (2.5%). A metal's expansion is an estimate, corrected by the finer mesh's stress and a guessed stiffness, and can differ by 0.05 Å from its relaxed structure's.", "fault_energy_mJ_per_m2": {"r2SCAN": -430, "PBEsol": -408, "RPBE": -378, "LDA": -418}, "agreement": "The methods agree on the sign. They span 52, or 13% of their mean size.", "at_the_fault_r2SCAN": {"energy_for_each_cell_of_the_plane_meV": -166.6, "area_of_that_cell_ang2": 6.21, "on_the_coarser_mesh_mJ_per_m2": -424, "expansion_along_the_normal_ang": -0.08, "before_relaxing_mJ_per_m2": -354, "layers_by_cubic_or_hexagonal_stacking": "ccccchchccccc", "nearest_inequivalent_atoms": [{"element": "Ru", "height_ang": -4.3, "stacking": "cubic", "neighbours_ang": "3 Ru at 2.633, 6 Ru at 2.677, 3 Ru at 2.708", "bader_charge_e": 0.0}, {"element": "Ru", "height_ang": -2.17, "stacking": "hexagonal", "neighbours_ang": "3 Ru at 2.633, 3 Ru at 2.666, 6 Ru at 2.677", "bader_charge_e": 0.0}, {"element": "Ru", "height_ang": 0.0, "stacking": "cubic", "neighbours_ang": "6 Ru at 2.666, 6 Ru at 2.677", "bader_charge_e": -0.01}]}, "perfect_crystal_r2SCAN": {"space_group": "Fm-3m (225)", "unstrained_cell_to_which_the_indices_refer": {"a_ang": 3.786, "b_ang": 3.786, "c_ang": 3.786, "alpha": 90.0, "beta": 90.0, "gamma": 90.0}, "bulk_modulus_at_fixed_shape_and_sites_GPa": 332, "atoms": [{"element": "Ru", "neighbours_ang": "12 Ru at 2.677", "bader_charge_e": 0.0}]}, "structure_r2SCAN": {"space_group": "P-3m1 (164)", "cell_ang": [[2.677, 0.0, 0.0], [1.338, 2.318, 0.0], [0.0, 0.0, 28.333]], "atoms_ang": ["Ru 0.000 0.000 0.039", "Ru 2.677 1.545 2.227", "Ru 1.338 0.773 4.414", "Ru 0.000 0.000 6.586", "Ru 2.677 1.545 8.810", "Ru 1.338 0.773 10.941", "Ru 2.677 1.545 13.114", "Ru 0.000 0.000 15.287", "Ru 2.677 1.545 17.418", "Ru 1.338 0.773 19.642", "Ru 0.000 0.000 21.813", "Ru 2.677 1.545 24.001", "Ru 1.338 0.773 26.189"]}, "run_times": ["r²SCAN relaxation of the perfect crystal, in the DFT code (1 atoms): 14 s on 8 vCPUs (AMD EPYC).", "r²SCAN relaxation of a fault, with single points of it and of the perfect crystal, in the DFT code (13 atoms): 308 s on 16 vCPUs (AMD EPYC).", "PBEsol search for the perfect crystal's volume, in the DFT code (1 atoms): 8 s on 8 vCPUs (AMD EPYC).", "PBEsol single points on r²SCAN's structures, in the DFT code (13 atoms): 122 s on 16 vCPUs (AMD EPYC).", "RPBE search for the perfect crystal's volume, in the DFT code (1 atoms): 7 s on 8 vCPUs (AMD EPYC).", "RPBE single points on r²SCAN's structures, in the DFT code (13 atoms): 109 s on 16 vCPUs (AMD EPYC).", "LDA search for the perfect crystal's volume, in the DFT code (1 atoms): 4 s on 8 vCPUs (AMD EPYC).", "LDA single points on r²SCAN's structures, in the DFT code (13 atoms): 100 s on 16 vCPUs (AMD EPYC)."]}